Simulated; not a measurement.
{"formula": "TiNb4In", "space_group": "Cmmm", "property": "plasma frequency and Fermi velocity", "method": {"name": "r²SCAN", "program": "The DFT code and BoltzTraP2 26.3.1", "known_error": "In our tests on 28 metals, its plasma frequencies missed the measured ones by 13% in the median and were mostly too high, most of all in the magnets Fe and FeSn, at 1.7 and 2.6 times the measured."}, "notes": ["BoltzTraP2 interpolated the bands from 2076 irreducible k-points. The sums over the Fermi surface are at 300 K, without spin–orbit coupling. The plasma frequency is Drude's, unscreened. All electrons are taken to have one mean free path λ, which isn't calculated. Correlations that make electrons heavier are left out.", "These are the figures of the magnetic order that is given, and can change much with that order."], "caution": "The crystal's structure or ground state is in some doubt; see the notes after the results.", "structure": {"cell": {"a": 4.612, "b": 13.853, "c": 3.426}, "sites": [["Ti", "2a", 0, 0, 0], ["Nb", "4i", 0, 0.3239, 0], ["Nb", "4j", 0, 0.162, 0.5], ["In", "2c", 0.5, 0, 0.5]], "relaxed_in": "r²SCAN", "starting_structure": "a calculated one from the Alexandria database"}, "values": {"plasma_frequency_eV": 4.06, "rms_fermi_velocity_1e5_m_per_s": 4.03, "resistivity_times_mean_free_path_1e-16_ohm_m2": 12.6, "lowest_plasma_frequency_eV": 3.11, "highest_plasma_frequency_eV": 5.19, "resistivity_times_mean_free_path_along_best_axis_1e-16_ohm_m2": 8.03, "resistivity_times_mean_free_path_along_worst_axis_1e-16_ohm_m2": 20.7}, "ground_state": {"method": "r²SCAN", "program": "dft", "energy_above_hull_meV_per_atom": 1, "magnetic_order": "antiferromagnetic", "kind_of_order_is_decided_in_this_method": false}, "notes_on_the_results": {"notes": ["The plasma frequency is 5.19 eV along c, 3.60 along a and 3.11 along b, with a root mean square of 4.06. On their own k-mesh, these sums have 0.71 states per eV and atom at the Fermi level.", "The resistivity times λ is 8.03 × 10⁻¹⁶ Ω m² along c, 15.4 along a and 20.7 along b, with a harmonic mean of 12.6.", "The remaining notes are on the crystal's structure and ground state.", "The magnetic order is undecided, since the lowest states are too close to rank with confidence. Only some starts reach its moments, and DFT often gives such a metal moments that the real one lacks, so this one's may not be real."]}, "run_times": {"this_property": ["r²SCAN single point with band energies, 11 runs (12 atoms, 576 k-points, spin-polarised): from 56 s (bands at 114 k-points) to 98 s (bands at 519 k-points) on 16 vCPUs (AMD EPYC), summing to 13 min.", "BoltzTraP2, band interpolation and Boltzmann transport, 4 runs (12 atoms, 22 bands): from 5 s (114 irreducible k-points) to 20 s (2,076 irreducible k-points) on 4 vCPUs (Intel Xeon), summing to 37 s.", "Together these used 3.6 vCPU-hours."]}}